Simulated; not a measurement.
{"formula": "NiO", "space_group": "Fm-3m", "property": "the elastic constants, and the bulk, shear and Young's moduli", "method": {"name": "small strains, starting from the crystal as relaxed in PBE+U (U = 6.2 eV on Ni)", "program": "our DFT code", "run_in": "PBE+U", "as_run": ["Our DFT code strained the relaxed crystal, in PBE+U."], "in_general": "The cell is strained slightly along each independent direction, its atoms are relaxed, and the elastic constants are read from the stresses, in the ground state's own method and magnetic order. The moduli are Hill's means for a dense polycrystal at 0 K. They say how a perfect crystal gives at first, and nothing of when it yields or breaks. Our DFT code, VASP or ABINIT gives the forces and stresses, and our own scripts fit the constants to them. Outside our DFT code they also relax the atoms, and they correct VASP's stress for its cutoff."}, "notes": ["Our DFT code strained the relaxed crystal, in PBE+U."], "values": {"bulk_modulus_in_GPa": 181, "shear_modulus_in_GPa": 95, "Young's_modulus_in_GPa": 242}, "structure": {"cell": {"a": 4.251}, "sites": [["Ni", "4a", 0, 0, 0], ["O", "4b", 0.5, 0.5, 0.5]], "relaxed_in": "PBE+U (U = 6.2 eV on Ni)", "starting_structure": "a measured one from the Crystallography Open Database"}, "notes_on_the_results": {"notes": ["Elastic constants in GPa (atoms relaxed under strains of about 1%, averaged over magnetic domains): C₁₁ = 326, C₁₂ = 109, C₄₄ = 86.4.", "A polycrystal, by Hill's mean: bulk modulus 181 GPa, shear modulus 94.6 GPa, Young's modulus 242 GPa, Poisson's ratio 0.28."]}, "run_times": {"this_calculation": ["Our DFT code, PBE+U relaxation in a fixed cell for the elastic constants, 5 runs (4 atoms, 500 k-points, spin-polarised, 1 step): 8 to 20 s each on 4 vCPUs (Intel Xeon), summing to 79 s."]}}